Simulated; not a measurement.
{"property": "binding energies and charge levels of a defect pair", "host": "zinc-blende GaSb", "formula": "GaSb", "space_group": "F-43m", "defect": "Zn on a site of Ga next to a vacancy of Ga", "symbol": "Zn_Ga–v_Ga", "method": "The defects' values and the gaps are calculated by DFT, and not measured. The main ones are the hybrid HSE06's, with r²SCAN's beside them where those were obtained. The program is the DFT code, a plane-wave PAW code, at 420 eV, with one mean-value k-point in each supercell. In every functional the cell is held at r²SCAN's lattice, and the host's sites and the distances between them are r²SCAN's. At each charge r²SCAN relaxed many starts in the small cell (sites, bonds made or broken, spins and random moves), and the best of those in the main cell. HSE06 then relaxed the best few at the charges that might be stable, with further starts where a carrier might settle on one atom. In the main cell the lowest states' energies add r²SCAN's change from that k-point to a 2×2×2 mesh. Charged cells have Kumagai and Oba's correction (Phys. Rev. B 89, 195205), by our own code, with the static permittivity. Band edges are the perfect crystal's in the same functional, a hybrid's from a coarse mesh plus r²SCAN's change to a fine one, and they aren't shifted to the measured gap. As a check of the size, r²SCAN's lowest structures were relaxed again in the large cell. There is no spin–orbit coupling, dispersion term or vibrational energy. Each run's spin is collinear and fixed. Open shells with no net spin were tried only on dangling bonds in a covalent crystal, or where some moments had turned over by themselves. Holes on separate anions were mostly tried only with parallel spins, so their net spin is undecided.", "known_error": "Against 60 measured levels of pairs, most of them in Si and none a deep one in an oxide, this method's HSE06 missed by 0.09 eV on average and by at most 0.42, so close levels or spins may be in the wrong order, and 14 of the 60 came out metastable or at or beyond a band's edge. Against 18 measured binding energies HSE06 missed by 0.21 eV on average and by at most 0.74, nearly always binding too strongly. Other functionals' values weren't checked against measurements. Levels in wide-gap oxides and nitrides are probably less sure, since they move with the share of exact exchange. The large cell moved about 95% of r²SCAN's levels and bindings by 0.09 eV or less, though it tends to move a layered host's further. Searching 61 defects again, with three times the random moves, found a lower state in HSE06 for 5 of them, by 0.2 to 0.5 eV, and at 7 of 183 stable charges.", "definitions": "The two parts are nearest neighbours of their kinds of site, and an interstitial lies beside its partner or on an atom beside it. A binding energy is the separate parts' energy less the pair's, so it's positive where they attract. At a fixed charge the parts share it in the cheapest way that their counted states allow, which may leave a hole (h⁺) or an electron (e⁻) to the crystal. At a given Fermi level each has its own stable charge, and electrons come and go at that level. A neutral defect is the lowest of its neutral state and its charged ones with their carriers given to the crystal, at the band's edge or self-trapped. Each charge has the lowest sites, shape and spin that were found for it, so a level may join states on unlike sites. Levels are thermodynamic. Stable charges, structures and unlabelled values are HSE06's. A level at or just beyond an edge is of a localised state, and may lie inside the real gap, above all where HSE06's is too narrow. Another functional's values are for the same charges, from its own valence band, and may lie outside its own gap. They're left out where no such state was obtained in it, or its lowest isn't counted. A state isn't counted if a carrier has over 30% of its weight spread on the far half of the atoms, so shallow, hydrogen-like levels are missing, and such a donor or acceptor shows as charged across the gap. Nor is one in which the host breaks down at an extreme charge, by joining its anions with more holes than the parts bring or by further atoms leaving their sites, though most that have a milder charge's shape do count, as do most pairs with v_O at +2. Such states weren't searched in full. A state's energy is its cell's less the perfect cell's, with its electrons exchanged at the valence band's top and no reservoir for its atoms. Its nearest atoms are in Å from its middle. An atom's moment is the spin in its share of the cell, which can be a neighbour's dangling bond's. A small v is a vacancy.", "notes_with_values_in_HSE06_unless_they_name_another_method": ["Some of these results are doubtful; see the notes after them."], "band_gap_eV": {"HSE06": 0.76, "r2SCAN": 0.41}, "binding_energies": {"at_fixed_charge": [{"reaction": "Zn_Ga(-1) + v_Ga(-1) + 2 h⁺ → Zn_Ga–v_Ga(0)", "binding_eV": {"HSE06": 0.33}}, {"reaction": "Zn_Ga(-1) + v_Ga(-1) → Zn_Ga–v_Ga(-2)", "binding_eV": {"HSE06": -0.14}}, {"reaction": "Zn_Ga(-1) + v_Ga(-2) → Zn_Ga–v_Ga(-3)", "binding_eV": {"HSE06": -0.32, "r2SCAN": -0.36, "r2SCAN_in_the_large_cell": -0.34}}, {"reaction": "Zn_Ga(-1) + v_Ga(-3) → Zn_Ga–v_Ga(-4)", "binding_eV": {"HSE06": -0.66, "r2SCAN": -0.64, "r2SCAN_in_the_large_cell": -0.63}}], "by_fermi_level_in_HSE06": [{"fermi_level": "the valence band's top", "reaction": "Zn_Ga(-1) + v_Ga(-1) → Zn_Ga–v_Ga(0) + 2 e⁻", "binding_eV": {"HSE06": 0.33}}, {"fermi_level": "mid-gap", "reaction": "Zn_Ga(-1) + v_Ga(-2) → Zn_Ga–v_Ga(-2) + e⁻", "binding_eV": {"HSE06": -0.25}}, {"fermi_level": "the conduction band's bottom", "reaction": "Zn_Ga(-1) + v_Ga(-3) → Zn_Ga–v_Ga(-4)", "binding_eV": {"HSE06": -0.66}}], "between_neutral_defects_in_HSE06": {"binding_eV": {"HSE06": 0.33}, "with_their_carriers_in_the_crystal": ["Zn_Ga(-1)", "v_Ga(-1)"]}, "further_apart_in_r2SCAN": {"charge": -4, "about": "Some pairings beyond nearest neighbours, on the nearest pair's kinds of site, each relaxed once at its spin, with no search. A negative energy means that it's bound more strongly.", "pairings": [{"sites_apart_Å": 6.13, "energy_above_the_nearest_pair_eV": {"r2SCAN": -0.19}}]}}, "stable_charges_in_HSE06": [0, -2, -3, -4], "charge_transition_levels": [{"transition": "(0/-2)", "above_valence_band_eV": {"HSE06": 0.24}, "below_conduction_band_in_HSE06_eV": 0.52}, {"transition": "(-2/-3)", "above_valence_band_eV": {"HSE06": 0.45, "r2SCAN": 0.33, "r2SCAN_in_the_large_cell": 0.32}, "below_conduction_band_in_HSE06_eV": 0.3}, {"transition": "(-3/-4)", "above_valence_band_eV": {"HSE06": 0.74, "r2SCAN": 0.59, "r2SCAN_in_the_large_cell": 0.6}, "below_conduction_band_in_HSE06_eV": 0.02}], "levels_of_metastable_charges_between": [{"transition": "(0/-1)", "above_valence_band_eV": {"HSE06": 0.25}, "below_conduction_band_in_HSE06_eV": 0.51}, {"transition": "(-1/-2)", "above_valence_band_eV": {"HSE06": 0.22}, "below_conduction_band_in_HSE06_eV": 0.54}], "parts_alone": {"Zn_Ga": {"stable_charges_in_HSE06": [-1], "charge_transition_levels": []}, "v_Ga": {"stable_charges_in_HSE06": [-1, -2, -3], "charge_transition_levels": [{"transition": "(-1/-2)", "above_valence_band_eV": {"HSE06": 0.27}, "below_conduction_band_in_HSE06_eV": 0.49}, {"transition": "(-2/-3)", "above_valence_band_eV": {"HSE06": 0.4, "r2SCAN": 0.32, "r2SCAN_in_the_large_cell": 0.32}, "below_conduction_band_in_HSE06_eV": 0.35}]}}, "states": [{"method": "HSE06, with r²SCAN's change to the finer mesh in its energy", "charge": 0, "stable_for_fermi_levels_eV": [0.0, 0.24], "net_spin_μB": 0, "structure": "One Sb lies between the sites, with 1 Ga at 2.86 Å and 3 Sb at 2.92 to 3.33 Å. One Zn lies 0.41 Å from a 4-fold site of Ga, with 3 Sb at 2.58 to 2.59 Å. A 4-fold site of Sb is empty, 1.59 Å from the Sb and 3.07 Å from the Zn. A 4-fold site of Ga is empty, 1.15 Å from the Sb and 4.67 Å from the Zn. The two empty sites are 2.66 Å apart. Those two atoms are 4.02 Å apart.", "energy_eV": {"HSE06": 4251.238}, "of_which_Kumagai_Oba_correction_eV": 0, "nearest_atoms": ["Sb -0.62 -0.26 0.95", "Zn 1.88 0.77 -2.02", "Ga 1.38 -2.25 1.44", "Sb -2.85 1.99 -0.07", "Sb -2.76 -1.08 2.77", "Sb 0.21 1.89 2.76", "Sb 0.05 2.08 -3.27", "Sb 3.20 -1.05 -3.31", "Sb 3.22 2.02 -0.19", "Ga -1.67 -2.78 -2.05"]}, {"method": "HSE06, with r²SCAN's change to the finer mesh in its energy", "charge": -1, "stable_for_fermi_levels_eV": null, "net_spin_μB": 1, "structure": "One Zn lies on a 4-fold site of Ga, with 4 Sb at 2.61 to 2.96 Å. A 4-fold site of Ga is empty, 4.20 Å from the Zn. Of the host's other atoms, these have drawn together: Sb–Sb from 4.34 to 3.30 Å. Its largest moments, in μB, are 0.26 on Sb.", "energy_eV": {"HSE06": 4251.488}, "of_which_Kumagai_Oba_correction_eV": 0.136}, {"method": "HSE06, with r²SCAN's change to the finer mesh in its energy", "charge": -2, "stable_for_fermi_levels_eV": [0.24, 0.45], "net_spin_μB": 0, "structure": "One Zn lies on a 4-fold site of Ga, with 4 Sb at 2.62 to 2.96 Å. A 4-fold site of Ga is empty, 4.17 Å from the Zn. Of the host's other atoms, these have drawn together: Sb–Sb from 4.34 to 3.29 Å.", "energy_eV": {"HSE06": 4251.709}, "of_which_Kumagai_Oba_correction_eV": 0.374, "nearest_atoms": ["Zn 1.48 1.48 -0.04", "Sb -0.34 -0.32 1.44", "Sb -2.66 -2.65 1.54", "Sb -2.83 -0.12 -1.32", "Sb -0.12 -2.84 -1.35", "Sb 3.06 -0.01 -1.49", "Sb -0.01 3.07 -1.49", "Sb 3.01 3.01 1.55"], "next_state_found": {"method": "HSE06, with r²SCAN's change to the finer mesh in its energy", "higher_by_eV": {"HSE06": 0.06}, "net_spin_μB": 2, "structure": "One Zn lies on a 4-fold site of Ga, with 4 Sb at 2.63 to 2.67 Å. A 4-fold site of Ga is empty, 4.25 Å from the Zn. Its largest moments, in μB, are 0.43 on Sb, 0.24 on Sb and 0.19 on Sb."}}, {"method": "HSE06, with r²SCAN's change to the finer mesh in its energy", "charge": -3, "stable_for_fermi_levels_eV": [0.45, 0.74], "net_spin_μB": 1, "structure": "One Zn lies on a 4-fold site of Ga, with 4 Sb at 2.63 to 2.66 Å. A 4-fold site of Ga is empty, 4.27 Å from the Zn. Its largest moments, in μB, are 0.48 on Sb.", "energy_eV": {"HSE06": 4252.162}, "of_which_Kumagai_Oba_correction_eV": 0.73, "nearest_atoms": ["Zn 0.02 -1.51 1.51", "Sb -1.36 2.80 -2.80", "Sb 1.30 0.13 -2.83", "Sb 1.30 2.83 -0.13", "Sb -1.47 0.04 -0.04", "Sb 1.52 -3.05 0.01", "Sb 1.52 -0.01 3.05", "Sb -1.53 -3.03 3.04"]}, {"method": "HSE06, with r²SCAN's change to the finer mesh in its energy", "charge": -4, "stable_for_fermi_levels_eV": [0.74, 0.76], "net_spin_μB": 0, "structure": "One Zn lies on a 4-fold site of Ga, with 4 Sb at 2.62 to 2.66 Å. A 4-fold site of Ga is empty, 4.17 Å from the Zn.", "energy_eV": {"HSE06": 4252.898}, "of_which_Kumagai_Oba_correction_eV": 1.216, "nearest_atoms": ["Zn -0.06 -1.47 1.47", "Sb -1.24 2.77 -2.77", "Sb -1.30 0.16 -0.16", "Sb 1.39 0.13 -2.82", "Sb 1.40 2.82 -0.13", "Sb -1.45 -3.07 3.07", "Sb 1.56 -3.05 0.06", "Sb 1.56 -0.06 3.05"]}], "search": {"charges_tried": [-6, -5, -4, -3, -2, -1, 0, 1, 2], "r2SCAN_relaxations_in_the_small_cell": 349, "r2SCAN_relaxations_in_the_main_cell": 63, "HSE06_relaxations": 11}, "host_crystal": {"lattice": "relaxed in r²SCAN", "primitive_cell_Å": ["3.0663 -3.0663 0.0000", "-3.0662 0.0000 -3.0659", "3.0663 3.0663 0.0000"], "atoms_Å": ["Ga 3.0663 3.0663 0.0000", "Sb 1.5332 -1.5332 -1.5330"], "static_permittivity_in_r2SCAN_xx_yy_zz": [16.8, 16.8, 16.8], "supercells": {"small": {"atoms": 64, "nearest_image_Å": 12.3}, "main": {"atoms": 216, "nearest_image_Å": 18.4, "matrix": [[3, 6, 3], [3, 0, 3], [3, 0, -3]], "k_point": [0.23, -0.23, -0.25]}, "large": {"atoms": 384, "nearest_image_Å": 24.5}}}, "notes_on_the_results": {"notes_with_values_in_HSE06_unless_they_name_another_method": ["Zn_Ga–v_Ga(0) has more of the host's atoms off their sites than at -4, so its further carriers may be held by the rearranged host as much as by the defect.", "Zn_Ga–v_Ga(-2) has another spin within 0.1 eV, so its spin is undecided.", "v_Ga(-1) has another spin within 0.1 eV, so its spin is undecided.", "v_Ga(0) has a state whose carrier is too diffuse for this cell (33% of it is on the far half of the atoms), which isn't counted. As the cell gives it, it would be stable by up to 0.13 eV, so a level near that band may be missing."]}, "run_times": ["search of many r²SCAN relaxations, four at a time, in the small cell, 14 runs (63 to 64 atoms): 684 to 2,175 s each on 16 vCPUs (AMD EPYC, Intel Xeon).", "r²SCAN relaxation, in the main cell, 65 runs: 6 to 28 s each on one H100.", "HSE06 band edges, in the primitive cell (2 atoms): 10 s on 32 vCPUs (AMD EPYC).", "r²SCAN band edges, in the primitive cell, 2 runs (2 atoms): 6 to 26 s each on 32 vCPUs (AMD EPYC).", "HSE06 relaxation, in the main cell, 12 runs: 19 to 204 s each on one H100.", "r²SCAN single point, in the main cell on 2×2×2 k-points, 17 runs: 13 to 26 s each on one H100.", "r²SCAN single point, in the main cell, 7 runs: 6 to 9 s each on one H100.", "r²SCAN relaxation, in the large cell, 6 runs: 14 to 40 s each on one H100."]}